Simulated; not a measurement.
{"formula": "MgCr4S8", "space_group": "R3m", "property": "Bader charges", "method": {"name": "r²SCAN, with Bader's analysis of the density", "program": "our DFT code", "known_error": "In our tests on over 100 crystals, our DFT code's and VASP's mean charges of an element differed by 0.01 e in the median, and by about 0.3 e at most, in perchlorates, where our DFT code's match a calculation with all the electrons."}, "notes": ["Sites are numbered by element in the order of the structure's list, and are given only where an element's atoms differ by 0.05 e or more.", "A Bader charge is not an oxidation state: in a salt it's usually smaller, and in an alloy it also counts how the atoms share the space.", "Our own script averages the atoms' charges, and gives any maximum of the density on a bond between two like atoms of a non-metal or metalloid to those atoms.", "Electrons between the atoms, as in an electride, count as an atom's unless the density has a maximum there.", "The remaining notes are on the crystal's structure and ground state.", "Without a U, r²SCAN can turn an insulating sulfide or selenide with moments into a metal, as r²SCAN did GaV₄S₈ in our tests, though most such metals had no gap in HSE06 either.", "r²SCAN can give a metal moments that are too large, or that the real one lacks, and can choose the wrong order."], "caution": "The crystal's structure or ground state is in some doubt; see the notes after the results.", "values": {"mean_charges_e": {"Mg": 1.71, "Cr": 1.41, "S": -0.92}, "charges_of_unlike_sites_e": {"Cr1": 1.45, "Cr2": 1.39, "S1": -0.69, "S2": -0.75, "S3": -0.99, "S4": -0.98}, "mean_basin_volumes_Å3": {"Mg": 5.4, "Cr": 9.4, "S": 24.4}}, "structure": {"cell": {"a": 6.935, "c": 17.143}, "sites": [["Mg", "3a", 0, 0, 0], ["Cr", "3a", 0, 0, 0.4985], ["Cr", "9b", 0.1726, 0.8274, 0.3341], ["S", "3a", 0, 0, 0.2654], ["S", "3a", 0, 0, 0.7484], ["S", "9b", 0.1573, 0.8427, 0.585], ["S", "9b", 0.175, 0.825, 0.0809]], "relaxed_in": "r²SCAN", "starting_structure": "a calculated one from the Materials Project"}, "ground_state": {"method": "r²SCAN", "program": "our DFT code", "energy_above_hull_meV_per_atom": 94, "magnetic_order": "ferromagnetic"}, "notes_on_the_results": {"notes": ["The remaining notes are on the crystal's structure and ground state.", "Another structure of this formula, one from the Materials Project in space group F-43m, lies 13 meV per atom below the crystal."]}, "run_times": {"this_property": ["Our DFT code, r²SCAN single point with Bader charges (13 atoms, 392 k-points, spin-polarised): 46 s on 16 vCPUs (AMD EPYC)."]}}